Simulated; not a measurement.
{"formula": "Cr2GaN", "space_group": "P6_3/mmc", "property": "orbital make-up of the electronic states", "method": {"name": "r²SCAN, with Löwdin's projections of the states", "program": "our DFT code", "known_error": "In our tests on 61 crystals, our DFT code and VASP agreed within 0.05 eV on a centre and 1 point on a share nine times in ten, but another choice of orbitals often changes a share by 10 to 60% of itself, and typically moves a centre by 0.1 eV, or by 0.3 for an early metal's d and 0.7 for a metal's p."}, "notes": ["Our DFT code projects the states on free atoms' orbitals, made orthogonal by Löwdin's method, and our own script averages over energy, so counts and shares are approximate.", "A shell's centre is the mean energy of the middle 80% of its filled states, over all its element's atoms, and its marks are the means around their 10% and 90% points. Its count includes its share of the bonds, so a formally empty shell has one too.", "What a shell has below the lowest energy that is counted, as in the 2s bands of N, O and F, is left out, so its count can be short.", "Energies are from the Fermi level, and states are counted down to −12 eV, or −17 for Ga 4s. A shell may have gaps between its marks, so its centre is a mean and needn't be a level. Weight in a distant band can pull a mark far out, and the centre too.", "Densities of states are of both spins, and are converged to about 5%, except beside narrow peaks and in dips. Those at the Fermi level are averaged over about 0.1 eV, so beside a steep edge they take in its tail.", "The rest of the states lies in shells that aren't named, such as most elements' outer s, or in no orbital, as between the atoms. Most metals' empty p shells aren't projected on, so their neighbours' counts and shares take in part of that weight.", "The remaining notes are on the crystal's structure and ground state.", "r²SCAN can give a metal moments that are too large, or that the real one lacks, and can choose the wrong order."], "caution": "The crystal's structure or ground state is in some doubt; see the notes after the results.", "values": {"filled_shells": {"Cr 3d": {"electrons_per_atom": 4.8, "centre_eV": -2.79, "lower_mark_eV": -6.3, "upper_mark_eV": -0.8}, "Ga 4s": {"electrons_per_atom": 1.1, "centre_eV": -7.08, "lower_mark_eV": -10.4, "upper_mark_eV": -3.3}, "Ga 4p": {"electrons_per_atom": 2.3, "centre_eV": -3.97, "lower_mark_eV": -8.5, "upper_mark_eV": -1.4}, "N 2p": {"electrons_per_atom": 4.2, "centre_eV": -5.87, "lower_mark_eV": -7.5, "upper_mark_eV": -2.8}}, "states_at_the_fermi_level_per_eV_per_atom": 0.48, "mean_states_per_eV_per_atom_in_ranges_from_the_fermi_level": {"−1.5 to 0 eV": 0.49, "−0.3 to 0 eV": 0.4, "0 to 0.3 eV": 0.61, "0 to 1.5 eV": 0.53}, "shares_at_the_fermi_level_percent": {"Cr 3d": 87, "Ga 4p": 6, "N 2p": 4, "Ga 4s": 1, "the rest": 2}, "states_at_the_fermi_level_per_eV_per_atom_of_its_element": {"Cr 3d": 0.83, "Ga 4s": 0.017, "Ga 4p": 0.12, "N 2p": 0.08}}, "structure": {"cell": {"a": 2.881, "c": 12.941}, "sites": [["Cr", "4f", "1/3", "2/3", 0.5898], ["Ga", "2c", "1/3", "2/3", 0.25], ["N", "2a", 0, 0, 0]], "relaxed_in": "r²SCAN", "starting_structure": "a calculated one from the Materials Project"}, "ground_state": {"method": "r²SCAN", "program": "our DFT code", "energy_above_hull_meV_per_atom": 32, "magnetic_order": "antiferromagnetic"}, "notes_on_the_results": {"notes": ["Within 1.5 eV of the Fermi level the density of states, per eV and atom and averaged over about 0.1 eV, is highest (1.26) at the lower end of that range. Within 1.5 eV of the Fermi level it is lowest (0.20) at −0.40 eV.", "The remaining notes are on the crystal's structure and ground state.", "In its magnetic order, a distortion strains the crystal by up to 3.0% and shifts atoms by up to 0.06 Å, which is averaged out in the structure that is given."]}, "run_times": {"this_property": ["Our DFT code, r²SCAN single point with density of states (16 atoms, 288 k-points, 1,540-point k-mesh for the density of states, spin-polarised): 34 s on 16 vCPUs (AMD EPYC)."]}}